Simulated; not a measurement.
{"formula": "SrCl2", "space_group": "Fm-3m", "property": "relaxed structure and ground state", "method": {"name": "optB86b-vdW", "program": "VASP 6.6.1", "in_general": "The crystal is relaxed with density functional theory in VASP, a plane-wave PAW code, using optB86b-vdW, a nonlocal van der Waals functional, with spin. DFT starts from a learned potential's guess (PET-MAD or PET-OMat) where that lies near the starting structure, and from the starting structure too where the guess goes far. A few collinear magnetic orders are tried wherever a moment survives, and the relaxation keeps the starting symmetry unless such an order lowers it. All this is at 0 K, for perfectly ordered crystals, without zero-point energy, spin–orbit coupling or a Hubbard U. VASP gives the energies, forces and stresses, and our own optimiser moves the atoms and the cell, with the stress corrected for the finite cutoff."}, "values": {"volume_Å3_per_atom": 27.98, "density_g_per_cm3": 3.14, "formation_energy_eV_per_atom": -2.751, "band_gap_eV": 5.25, "least_direct_gap_eV": 5.4, "magnetic_order": "none"}, "structure": {"cell": {"a": 6.95}, "sites": [["Sr", "4a", 0, 0, 0], ["Cl", "8c", 0.25, 0.25, 0.25]], "relaxed_in": "optB86b-vdW", "starting_structure": "a measured one from the Crystallography Open Database", "before_relaxation": {"space_group": "Fm-3m", "cell": {"a": 6.971}, "sites": [["Sr", "4a", 0, 0, 0], ["Cl", "8c", 0.25, 0.25, 0.25]]}}, "measured": ["Measured at an unlisted temperature: a = 6.971 Å (Brauer and Müller, Zeitschrift für anorganische und allgemeine Chemie 295, 218, 1958; COD 1541509). The relaxed volume is 0.9% smaller."], "notes_on_the_results": {"notes": ["Relaxed SrCl₂: space group Fm-3m, 3 atoms in the primitive cell, 27.98 Å³ per atom, 3.14 g/cm³", "Neighbours: Sr has 8 Cl at 3.01 Å [SrCl₈ cube]. Cl has 4 Sr at 3.01 Å.", "Formation energy: −2.751 eV per atom, from fcc Sr (space group Fm-3m) and Cl₂ molecules.", "Magnetism: no moments survive from a start with parallel spins.", "Band gap (optB86b-vdW): 5.25 eV, indirect, from X to Γ. The least direct gap is 5.40 eV, at X."]}, "run_times": {"this_calculation": ["VASP, optB86b-vdW single point, 2 runs (3 atoms): 16 s (6×6×6 k-mesh) and 20 s (4×4×4 k-mesh, spin-polarised, light settings) on 16 vCPUs (AMD EPYC).", "The learned potential PET-OMat, finite-difference Hessian to precondition DFT's relaxation (3 atoms): 6 s on 4 vCPUs (AMD EPYC).", "VASP, optB86b-vdW relaxation (3 atoms, 4×4×4 k-mesh, 3 steps): 68 s on 16 vCPUs (AMD EPYC).", "VASP, optB86b-vdW single point with band energies (3 atoms, 5×5×5 k-mesh, bands at 65 k-points): 27 s on 16 vCPUs (AMD EPYC).", "Together these used 35 vCPU-minutes."]}}